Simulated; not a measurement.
{"material": "amorphous Fe₆₈B₂₃Cr₉", "nominal_atomic_percent": {"B": 23.0, "Cr": 9.0, "Fe": 68.0}, "how_its_cells_were_made": "The learned potential PET-OMat-S 1.0 cooled 4 melts of about 100 atoms (starting temperature 2400 to 2800 K) at 65 to 76 K/ps, with its pressure corrected to DFT's, to 45% of their starting temperature, and then to 300 K in a few ps. VASP, in r²SCAN at one k-point, with collinear spin from a ferromagnetic start, then relaxed each glass's atoms and volume at 0 K. So fast a quench leaves more disorder than a real glass has, and the composition may really crystallise or unmix.", "cell": "Number 4 of 4. One cell's values scatter about the glass's.", "atoms_in_the_cell": {"B": 24, "Cr": 9, "Fe": 70}, "structure": {"method": "A learned potential's quench, relaxed in r²SCAN by VASP.", "cubic_cell_side_angstrom": 10.223, "positions_angstrom": {"B": [[0.73, 3.71, 6.79], [7.1, 4.17, 0.46], [7.22, 1.28, 8.81], [8.86, 7.95, 4.6], [2.2, 4.25, 3.89], [1.35, 10.1, 6.34], [2.1, 7.14, 7.14], [9.47, 2.13, 1.66], [8.96, 5.68, 2.63], [0.85, 8.67, 2.15], [1.91, 9.42, 3.33], [8.96, 6.22, 7.17], [8.41, 8.45, 0.18], [4.75, 3.45, 8.36], [3.78, 9.77, 9.59], [5.13, 6.99, 7.98], [5.09, 1.73, 1.97], [3.8, 5.78, 0.33], [10.13, 2.57, 5.5], [9.83, 5.55, 9.76], [4.49, 8.5, 1.79], [2.03, 2.24, 9.27], [4.2, 9.1, 5.37], [7.21, 7.68, 5.09]], "Cr": [[6.85, 6.16, 6.87], [5.09, 3.9, 1.62], [8.48, 8.32, 6.75], [8.9, 9.22, 2.32], [1.86, 0.04, 8.89], [0.67, 5.65, 7.83], [5.72, 8.65, 3.71], [1.1, 1.62, 7.4], [1.36, 3.04, 1.07]], "Fe": [[5.9, 8.58, 6.52], [3.53, 8.14, 3.55], [9.34, 7.37, 8.93], [0.86, 0.64, 2.12], [5.76, 6.35, 4.5], [1.88, 7.66, 9.4], [2.45, 7.11, 1.61], [5.77, 2.4, 10.02], [0.15, 1.39, 9.98], [4.85, 4.96, 6.91], [0.75, 2.83, 3.35], [6.7, 3.19, 7.71], [2.4, 6.29, 3.98], [0.74, 5.1, 2.49], [0.29, 6.95, 5.82], [2.67, 9.42, 1.21], [5.08, 0.02, 0.88], [7.68, 2.07, 5.32], [3.84, 0.3, 3.27], [0.17, 7.13, 3.46], [4.09, 7.03, 6.03], [1.58, 5.33, 0.08], [1.48, 0.94, 4.6], [0.44, 4.7, 4.92], [7.76, 6.27, 0.64], [3.31, 0.58, 6.32], [0.2, 9.19, 0.19], [8.29, 2.53, 9.96], [0.3, 3.59, 8.98], [3.03, 4.83, 2.06], [7.66, 7.27, 2.98], [6.89, 7.71, 8.97], [7.75, 0.33, 0.54], [7.76, 9.72, 4.73], [7.32, 2.55, 1.92], [8.89, 10.04, 8.65], [0.65, 8.69, 7.52], [3.45, 3.79, 9.95], [8.92, 2.18, 7.67], [7.15, 0.41, 6.97], [3.32, 6.0, 8.45], [8.86, 4.23, 6.49], [6.64, 0.45, 2.82], [3.67, 8.71, 7.76], [2.45, 5.24, 6.07], [4.71, 2.67, 6.2], [5.53, 0.53, 5.17], [9.16, 1.22, 3.59], [8.4, 5.92, 4.81], [2.64, 3.61, 7.8], [3.22, 2.56, 3.03], [6.92, 4.94, 2.73], [9.21, 4.29, 1.09], [10.04, 6.98, 1.11], [9.55, 0.49, 6.12], [5.68, 2.58, 3.8], [4.51, 7.74, 10.0], [2.2, 8.5, 5.42], [0.1, 9.3, 4.48], [2.31, 2.93, 5.45], [5.08, 6.48, 2.01], [8.17, 4.85, 8.81], [6.63, 4.23, 5.26], [8.75, 3.68, 3.7], [6.54, 8.47, 1.19], [4.28, 4.58, 4.25], [5.64, 5.23, 9.43], [5.79, 9.92, 8.85], [3.99, 1.46, 8.52], [3.25, 1.51, 0.73]]}}, "density": {"method": "The volume that VASP's r²SCAN gave after the learned potential's quench.", "known_error": "Against 31 measured amorphous metals it was 3% high on average, and its root-mean-square error in a change was 9%.", "g_per_cm3": 7.21}}